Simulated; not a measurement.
{"formula": "EuMoON2", "space_group": "P1", "property": "band gap", "method": {"name": "HSE06, without phonons or spin–orbit coupling", "program": "dft", "known_error": "In our tests HSE06 left no gap in two magnets that are measured to have one of about 1 eV or more."}, "notes": ["The calculation keeps the crystal's symmetry, so it could miss a gap that needs orbitals or charges to order, or atoms to pair.", "The remaining notes are on the crystal's structure and ground state.", "r²SCAN puts Eu's filled 4f levels too high, which narrows the gap of a compound of divalent Eu or closes it, and its volume can be 5% too small.", "r²SCAN can choose the wrong magnetic order in a metal."], "caution": "The crystal's structure or ground state is in some doubt; see the notes after the results.", "structure": {"cell": {"a": 5.584, "b": 5.607, "c": 9.704, "alpha": 73.79, "beta": 73.92, "gamma": 60.57}, "sites": [["Eu", "1a", 0, 0, 0], ["Eu", "1a", 0.2624, 0.2259, 0.257], ["Eu", "1a", 0.4945, 0.5103, 0.5065], ["Eu", "1a", 0.7488, 0.7642, 0.735], ["Mo", "1a", 0.1054, 0.1531, 0.6325], ["Mo", "1a", 0.3638, 0.3853, 0.8728], ["Mo", "1a", 0.6483, 0.6189, 0.1145], ["Mo", "1a", 0.9011, 0.8449, 0.3612], ["O", "1a", 0.0356, 0.9098, 0.5312], ["O", "1a", 0.513, -0.0675, 0.5248], ["O", "1a", 0.5398, 0.3785, 0.0432], ["O", "1a", 0.7364, 0.2491, 0.308], ["N", "1a", 0.0314, 0.4171, 0.0296], ["N", "1a", 0.2382, 0.2817, 0.7411], ["N", "1a", 0.2419, 0.7563, 0.2473], ["N", "1a", 0.26, 0.7397, 0.7915], ["N", "1a", 0.5323, 0.9161, 0.9804], ["N", "1a", 0.7393, 0.7817, 0.2405], ["N", "1a", 0.7555, 0.2419, 0.7533], ["N", "1a", 1.0132, 0.4573, 0.484]], "relaxed_in": "r²SCAN", "starting_structure": "a calculated one from the Open Quantum Materials Database"}, "values": {"band_gap_eV": 0.0}, "ground_state": {"method": "r²SCAN", "program": "dft", "energy_above_hull_meV_per_atom": 0, "band_gap_eV": 0.0, "magnetic_order": "ferromagnetic", "kind_of_order_is_decided_in_this_method": false}, "notes_on_the_results": {"notes": ["Neither spin has a gap at the Fermi level in HSE06.", "The remaining notes are on the crystal's structure and ground state.", "The crystal's relaxation moved far from the starting structure.", "The magnetic order is undecided, since the lowest states are too close to rank with confidence."]}, "run_times": {"this_property": ["HSE06 single point with band energies (20 atoms, 75 k-points, bands at 15 k-points, spin-polarised): 2.3 h on 16 vCPUs (AMD EPYC).", "PBEsol+U single point (20 atoms, 12 k-points, spin-polarised): 2.5 min on 4 vCPUs (Intel Xeon).", "PBEsol+U search for the lowest filling of the orbitals (20 atoms, 12 k-points, spin-polarised, light settings): 4.2 min on 4 vCPUs (Intel Xeon).", "PBEsol+U single point (20 atoms, 12 k-points, spin-polarised): 27 s on 4 vCPUs (Intel Xeon).", "HSE06 single point with band energies, unfinished (20 atoms, 75 k-points, bands at 15 k-points, spin-polarised): 5.0 h on 16 vCPUs (Intel Xeon).", "Together these used 118 vCPU-hours."]}}